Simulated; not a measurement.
{"formula": "BaMg3Sn2", "space_group": "C2/m", "property": "Seebeck coefficient against doping and temperature", "of": {"carriers": "holes"}, "method": {"name": "Boltzmann equation at a constant relaxation time, on HSE06's bands with spin–orbit coupling, as our own script fitted them to its levels and r²SCAN's", "program": "The DFT code and BoltzTraP2 26.3.1", "known_error": "In our tests on five undoped semimetals at 300 K, it had the wrong sign in two, and missed the measured coefficients by 8 to 79 μV/K, while it gave another, Fe₂VAl, a false gap of about 1 eV. In later tests with the DFT code on ScAs and WSi₂, whose bands overlap by over 1 eV, it had the right signs, and missed their small coefficients by up to 7 μV/K. Our only test on a doped crystal whose bands overlap by over 0.1 eV in r²SCAN was Cu₃SbSe₄, which is really a semiconductor, and there it missed measured coefficients by up to 370 μV/K. Our checks add no k-points between the lines that a note describes, so a value can occasionally be off by several times what they show, above all where many bands cross near an edge, as in a supercell."}, "notes": ["Each mass is that of one parabolic band with as many holes and the same conductivity or Seebeck coefficient. Those are of the holes alone, and count the undoped crystal's own among them.", "The values without an axis are for grains of all orientations side by side. In so low a symmetry the axes are the conductivity's principal ones, which are found anew at each doping and temperature.", "While one sign of carrier conducts, the coefficient depends on how the relaxation time changes with energy, and not on its length. The second set of values has scattering in proportion to the density of states, which in doped crystals missed measurements by more, nearly always falling short, and sometimes had the wrong sign. Among undoped semimetals it had the measured sign in CoSi, NbP, NbAs, TaAs and ScAs, but on r²SCAN's bands not in Fe₂VAl.", "Doping only moves the Fermi level in the static crystal's bands, which is crude at 10²¹ per cm³. Phonon drag and polarons are left out, and whether the crystal can be so doped or so heated isn't calculated."], "caution": "Some of these results are doubtful; see the notes after them.", "structure": {"cell": {"a": 18.301, "b": 4.721, "c": 8.862, "beta": 115.18}, "sites": [["Ba", "4i", 0.1451, 0, 0.0613], ["Mg", "4i", 0.0449, 0, 0.382], ["Mg", "4i", 0.3179, 0, 0.5521], ["Mg", "4i", 0.4099, 0, 0.3398], ["Sn", "4i", 0.198, 0, 0.6875], ["Sn", "4i", 0.4846, 0, 0.8217]], "relaxed_in": "r²SCAN", "starting_structure": "a calculated one from the Alexandria database"}, "values": {"net_doping_per_cm3": [1e+18, 1e+19, 1e+20, 1e+21], "seebeck_coefficient_microvolt_per_K": {"300 K": [14, 14, 14, 13], "600 K": [19, 19, 21, 25], "900 K": [20, 21, 23, 30]}, "seebeck_coefficient_with_scattering_by_density_of_states_microvolt_per_K": {"300 K": [13, 12, 12, 16], "600 K": [23, 23, 24, 28], "900 K": [28, 28, 30, 32]}, "seebeck_coefficient_by_axis_microvolt_per_K": {"best conducting": {"300 K": [16, 16, 17, 17], "600 K": [23, 24, 26, 30], "900 K": [29, 29, 31, 34]}, "second": {"300 K": [13, 12, 9, 19], "600 K": [23, 23, 19, 34], "900 K": [-7, -6, 0, 38]}, "third": {"300 K": [8, 9, 11, -11], "600 K": [3, 3, 8, -4], "900 K": [28, 28, 25, 8]}}, "conductivity_over_relaxation_time_1e18_per_ohm_m_s": {"300 K": [72, 72, 74, 95], "600 K": [75, 75, 77, 96], "900 K": [79, 79, 80, 97]}, "conductivity_over_relaxation_time_by_axis_1e18_per_ohm_m_s": {"best conducting": {"300 K": [120, 120, 130, 180], "600 K": [130, 130, 130, 180], "900 K": [140, 140, 140, 180]}, "second": {"300 K": [53, 53, 54, 58], "600 K": [49, 49, 50, 60], "900 K": [53, 53, 53, 63]}, "third": {"300 K": [42, 42, 43, 50], "600 K": [47, 47, 47, 51], "900 K": [46, 46, 47, 51]}}, "undoped_seebeck_coefficient_microvolt_per_K": {"300 K": 14, "600 K": 19, "900 K": 20}, "undoped_seebeck_coefficient_with_scattering_by_density_of_states_microvolt_per_K": {"300 K": 13, "600 K": 23, "900 K": 28}, "undoped_seebeck_coefficient_by_axis_microvolt_per_K": {"best conducting": {"300 K": 16, "600 K": 23, "900 K": 29}, "second": {"300 K": 13, "600 K": 23, "900 K": -7}, "third": {"300 K": 8, "600 K": 3, "900 K": 28}}, "undoped_conductivity_over_relaxation_time_1e18_per_ohm_m_s": {"300 K": 72, "600 K": 75, "900 K": 79}, "undoped_conductivity_over_relaxation_time_by_axis_1e18_per_ohm_m_s": {"best conducting": {"300 K": 120, "600 K": 130, "900 K": 140}, "second": {"300 K": 53, "600 K": 49, "900 K": 53}, "third": {"300 K": 42, "600 K": 47, "900 K": 46}}, "undoped_carriers_of_each_sign_per_cm3": {"300 K": 3.2e+20, "600 K": 3.9e+20, "900 K": 4.8e+20}, "fermi_level_below_the_valence_band_top_eV": {"300 K": [0.14, 0.14, 0.16, 0.29], "600 K": [0.14, 0.15, 0.16, 0.29], "900 K": [0.15, 0.15, 0.16, 0.29]}, "conductivity_mass_in_electron_masses": {"300 K": [0.24, 0.25, 0.25, 0.34], "600 K": [0.28, 0.28, 0.28, 0.36], "900 K": [0.32, 0.32, 0.32, 0.39]}, "seebeck_mass_in_electron_masses": {"300 K": [1.1, 1.1, 1.1, 0.86], "600 K": [1.1, 1.1, 1.0, 0.86], "900 K": [0.98, 0.98, 0.97, 0.82]}, "highest_power_factor_over_relaxation_time_1e10_W_per_m_K2_s": {"300 K": 1.6, "600 K": 5.7, "900 K": 9.0}, "doping_at_that_power_factor_per_cm3": {"300 K": 1e+21, "600 K": 1e+21, "900 K": 1e+21}, "seebeck_coefficient_at_that_power_factor_microvolt_per_K": {"300 K": 13, "600 K": 25, "900 K": 30}, "overlap_of_these_bands_eV": 0.37}, "ground_state": {"method": "r²SCAN", "program": "dft", "energy_above_hull_meV_per_atom": 16, "magnetic_order": "none"}, "notes_on_the_results": {"notes": ["The bands are r²SCAN's, corrected by a fit to HSE06's own levels at 48 k-points. Near the edges the fit misses a point that is left out of it by about 10 meV, on average.", "The bands have an overlap of 0.37 eV. A narrow gap or an overlap can change much with the method, and these results with it. HSE06 was made self-consistent on a thin k-mesh, which can widen a narrow gap by about 0.05 eV.", "Within 0.3 eV of their top, the valence bands have maxima at a point near k = (0.29, 0.1, −0.02) (4 valleys), at a point near k = (0.01, 0.49, −0.02) (2 valleys, 0.02 eV lower), at a point near k = (0.64, 0, −0.38) (2 valleys, 0.06 eV lower) and at a point near k = (0.5, 0, −0.17) (2 valleys, 0.26 eV lower). Here k is in the reciprocal axes of the conventional cell. Valleys with a barrier of under 15 meV between them count as one. Where two bands cross, the interpolation can make the crossing look like a valley.", "The sums count the calculated bands' states within 1.2 eV of the band edges, with BoltzTraP2's limit on the Fermi function's argument (fd._FD_XMAX) set to 60. For the second set, our script finds the mean squared velocity at each energy in bins of 0.005 meV, on up to eight randomly shifted k-meshes.", "BoltzTraP2 interpolated the bands from 2,156 k-points that symmetry leaves distinct, and misses further points near the edges by about 4 meV. The crystal's lattice planes lie up to 8.3 Å apart, so each k-point near a band edge was put on a line of 12 across the zone, at right angles to those planes. As a check, the sums were repeated with lines of half as many, and with a Fourier series that is smoother from one line to the next, and on a coarser mesh of the interpolated bands, each time with other random shifts. That changes the given tables of Seebeck coefficients and conductivities by 2% or less, with a coefficient's size taken as at least 86 μV/K and at most 500.", "If the real crystal has a gap, even HSE06 may leave it too narrow or closed, since the structure was relaxed without one, which can move the bonds that set it.", "The undoped crystal's own electrons and holes change the coefficient by 10 μV/K or more up to 10²¹ per cm³ at 300 K, up to 10²¹ at 600 K and up to 10²¹ at 900 K, and the second set's often at heavier doping and lower temperature too. Those values hang on the overlap, and on giving electrons and holes the same relaxation time.", "The undoped values hang on the overlap, and the coefficient above all on the assumption that electrons and holes have the same relaxation time.", "The highest power factor is sought among the dopings of 10¹⁷ to 10²¹ per cm³ that give the coefficient the carriers' own sign, and leave the Fermi level within 0.5 eV of the overlap. At 300, 600 and 900 K it is still rising at one of those limits. At 300, 600 and 900 K its coefficient is under 100 μV/K in size, so the carriers' own conduction of heat would leave a poor thermoelectric."]}, "run_times": {"this_property": ["r²SCAN+SOC single point with band energies, 14 runs (12 atoms, 160 k-points): from 26 s (bands at 4 k-points) to 68 s (bands at 96 k-points) on 16 vCPUs (AMD EPYC), summing to 12 min.", "Gaussian-process model of a hybrid's correction to the bands, 4 runs: 2 s each on 4 vCPUs (AMD EPYC), summing to 8 s.", "HSE06+SOC single point with band energies, 3 runs (12 atoms, 15 k-points, light settings): from 69 s (bands at 12 k-points) to 93 s (bands at 18 k-points) on 32 vCPUs (AMD EPYC), summing to 4.2 min.", "r²SCAN+SOC single point with band energies, 13 runs (12 atoms, 160 k-points): from 91 s to 4.8 min (both of those: bands at 103 k-points) on 16 vCPUs (Intel Xeon), summing to 38 min.", "BoltzTraP2, band interpolation and Boltzmann transport, 3 runs (12 atoms, 10 bands): from 39 s to 2.2 min (both of those: 2,156 irreducible k-points) on 4 vCPUs, summing to 4.0 min.", "BoltzTraP2, band interpolation and Boltzmann transport (12 atoms, 10 bands, 2,156 irreducible k-points): 91 s on 16 vCPUs (Intel Xeon).", "BoltzTraP2, band interpolation and search for valleys (12 atoms, 10 bands, 821 irreducible k-points): 34 s on 4 vCPUs (Intel Xeon).", "Together these used 16 vCPU-hours."]}}